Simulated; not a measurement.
{"formula": "CrS2", "space_group": "P6_3/mmc", "property": "refractive index and optical absorption", "method": {"name": "r²SCAN+rVV10 by independent particles, moved to HSE06's gap, without excitons, local fields, phonons or spin–orbit coupling", "program": "dft", "known_error": "We have no test on magnets, and in our tests on 54 other crystals with direct gaps over 1.2 eV, it missed the refractive index measured below the gap by 3% on average."}, "notes": ["In a magnet one shift for all transitions is crude, and those within an ion's own shell, which colour many such crystals, are missing. Its magnetic order, with its orbitals, has less symmetry than the given structure, and so adds to any difference between polarisations. Domains, or warmth, would average that part out. Local fields would lower the index and the absorption most for light polarised perpendicular to its layers. In our tests on four layered semiconductors, that index less the one within the layers was 0.2 to 0.6 too high, so a large birefringence may be half the real one, and a small one many times too small or of the wrong sign.", "HSE06 can open a false gap in a magnetic chalcogenide, pnictide or intermetallic compound of V, Cr, Fe, Co or Ni that is really a metal, or make a real gap far too wide: in one of our tests three times the measured one.", "The onsets share the error of HSE06's gap. In our tests on 44 magnetic insulators of 3d metals, HSE06 missed the measured gap, mostly an edge of absorption, by 0.7 eV on average, and was usually too wide.", "The remaining notes are on the crystal's structure and ground state.", "Without a U, the gap in r²SCAN+rVV10 of a compound with moments on an open d shell can be several times too narrow.", "r²SCAN+rVV10 can choose the wrong magnetic order, or give one to a crystal that really has none."], "caution": "Some of these results are doubtful; see the notes after them.", "structure": {"cell": {"a": 3.113, "c": 12.157}, "sites": [["Cr", "2b", 0, 0, 0.25], ["S", "4f", "1/3", "2/3", 0.1305]], "relaxed_in": "r²SCAN+rVV10", "starting_structure": "a calculated one from the Alexandria database"}, "values": {"refractive_index_at_long_wavelengths": 4.07, "electronic_permittivity": 16.5, "refractive_index_at_589_nm": 4.58, "refractive_index_at_589_nm_by_polarisation": {"across c": 5.0, "along c": 3.61}, "birefringence_at_long_wavelengths": 1.521, "birefringence_at_589_nm": 1.899, "abbe_number": null, "onset_of_direct_absorption_at_1_per_μm_eV": 1.08, "onset_above_band_gap_eV": 0.13, "onset_of_direct_absorption_at_10_per_μm_eV": 1.1, "direct_absorption_at_589_nm_per_μm": 15, "efficiency_of_an_ideal_solar_cell_0.5_μm_thick_by_direct_absorption_percent": 27.3}, "ground_state": {"method": "r²SCAN+rVV10", "program": "dft", "energy_above_hull_meV_per_atom": 179, "magnetic_order": "antiferromagnetic"}, "notes_on_the_results": {"notes": ["Every transition is moved up by 0.27 eV, which makes the least direct gap 1.08 eV, as in HSE06. The band gap in HSE06 is 0.96 eV, and without phonons nothing is absorbed between the two.", "The transition across r²SCAN+rVV10's least direct gap is weak: its Kane energy 2|p|²/m is 0.16 eV, as a mean over polarisations (0.23 across c and 0.00 along c). The first transition at that point whose mean Kane energy is 1 eV or more lies 1.60 eV higher. But absorption is strong just above that gap, so the transition across the least direct gap doesn't describe the edge.", "The polarisations' onsets lie close together: their spread, from where one reaches 1 per μm to where all do, is 0.06 eV.", "Up to 8 eV, the mean ε₂, smoothed by 0.1 eV, has peaks of 22 at 1.2 eV, 13 at 2.3 eV, 15 at 4.2 eV and 3.5 at 7.8 eV.", "Light of 589 nm lies above the direct gap, so the index there is the real part of a complex one, which we haven't tested and which can change fast with the wavelength. The mean index doesn't rise from 656 nm to 486, where it is 3.54 and 3.41, so it has no Abbe number.", "Sunlight (AM1.5G) offers 50.6 mA/cm² above the band gap of 0.96 eV, of which a film 500 nm thick on a mirror, with no reflection at its front, absorbs 44.5 by direct transitions. With only the radiative loss of a perfect absorber with that gap, a film's efficiency would be 27.3%.", "The order of its spins splits polarisations that the given structure makes alike, so the spread of the onsets is unsure, and the birefringence may owe something to that order.", "The remaining notes are on the crystal's structure and ground state.", "Another structure of this formula, one from the Materials Project in space group P-3m1, lies 58 meV per atom below the crystal.", "A non-collinear magnetic order, of which none was calculated, is likely to be lower.", "In its magnetic order, a distortion strains the crystal by up to 0.4%, which is averaged out in the structure that is given."]}, "run_times": {"this_property": ["HSE06 single point with band energies (24 atoms, 18 k-points, bands at 9 k-points, spin-polarised): 1.8 min on 16 vCPUs (AMD EPYC).", "PBEsol+U single point, 4 runs (24 atoms, 8 k-points, spin-polarised): 7 to 16 s each on 4 vCPUs (AMD EPYC), summing to 43 s.", "PBEsol+U search for the lowest filling of the orbitals (24 atoms, 8 k-points, spin-polarised, light settings): 12 s on 4 vCPUs (AMD EPYC).", "HSE06 single point (24 atoms, 18 k-points, spin-polarised): 43 s on 16 vCPUs (AMD EPYC).", "r²SCAN+rVV10 single point with independent-particle optics (24 atoms, 108 k-points, 226 bands, k·p interpolation between the k-points, spin-polarised): 85 s on 16 vCPUs (AMD EPYC).", "r²SCAN+rVV10 single point with independent-particle optics (24 atoms, 108 k-points, 1 k-point for the optics, 73 empty bands, spin-polarised): 41 s on 16 vCPUs (AMD EPYC).", "Together these used 78 vCPU-minutes."]}}